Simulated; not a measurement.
{"formula": "NiRh6Ir2", "space_group": "P-1", "property": "magnetic moments under pressure", "method": {"name": "r²SCAN, from cells of slightly less and more volume with the shape and atoms relaxed, at 0 K", "program": "dft", "known_error": "In our tests of r²SCAN on three strongly magnetic metals, the net moment's fall with pressure was within 12% of the measured one in two of them, but three times too small in YFe₂, and in 29 crystals whose d ln m/d ln V was 1 or more, another meta-GGA found no magnetic order in half, and typically differed by a factor of two in the rest."}, "notes": ["The values leave out spin–orbit coupling.", "The remaining notes are on the crystal's structure and ground state.", "r²SCAN can give a metal moments that are too large, or that the real one lacks, and can choose the wrong order."], "caution": "The crystal's structure or ground state is in some doubt; see the notes after the results.", "structure": {"cell": {"a": 4.646, "b": 4.653, "c": 6.709, "alpha": 96.59, "beta": 96.65, "gamma": 119.94}, "sites": [["Ni", "1a", 0, 0, 0], ["Rh", "2i", 0.1117, 0.4395, 0.3296], ["Rh", "2i", 0.2197, 0.2184, 0.6708], ["Rh", "2i", 0.3356, 0.6724, 0.9984], ["Ir", "2i", 0.4374, 0.1069, 0.3301]], "relaxed_in": "r²SCAN", "starting_structure": "a calculated one from the Alexandria database"}, "values": {"log_moment_slope_with_log_volume": 5.5, "hydrostatic_bulk_modulus_GPa": 284}, "ground_state": {"method": "r²SCAN", "program": "dft", "energy_above_hull_meV_per_atom": 54, "magnetic_order": "ferromagnetic", "kind_of_order_is_decided_in_this_method": false}, "notes_on_the_results": {"notes": ["With 2% less and more volume (steps of 0.02 in ln V), and the shape and atoms relaxed, in the same magnetic order, the pressure changes by +5.97 and −5.37 GPa, which is a bulk modulus of 284 GPa. Each 1% of volume changes a by 0.33%, b by 0.35% and c by 0.31%, and the angles too.", "The integral of the spin density's size, which is 0.29 μB per atom, changes by −10.51% when squeezed and by +11.50% when stretched, so d ln m/d ln V is 5.50. The net moment changes by −0.250 and +0.275 μB per formula unit.", "The remaining notes are on the crystal's structure and ground state.", "The magnetic order is undecided, since the lowest states are too close to rank with confidence."]}, "run_times": {"this_property": ["r²SCAN relaxation in a fixed cell, 9 runs (9 atoms, 847 k-points, spin-polarised): from 42 s (2 steps) to 2.8 min (4 steps) on 16 vCPUs, summing to 11 min."]}}